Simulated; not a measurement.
{"material": "amorphous Al₀.₉B₀.₁O₁.₂₉N₀.₁₄ on GaN", "family": "amorphous insulators on GaN and silicon carbide", "design": {"channel": "GaN", "host": "Al", "guest": "B", "share": 0.1, "nitrogen": 0.1}, "what": "one cell of amorphous Al₀.₉B₀.₁O₁.₂₉N₀.₁₄", "formula": "Al46B5N7O66", "method": "Quenched from the melt with the learned potential PET-MAD, which also gave the vibrations, and relaxed with its cell in r²SCAN (our DFT code). The gap with vibrations is from one snapshot, so its difference from the gap at rest is noisy. A gap is at Γ. It passes over one filled level for every 20 anions, and up to as many empty ones that are spread over fewer than ten atoms. The optical permittivity is from r²SCAN in VASP.", "check_against_measurements": {"summary": "Barriers for holes were compared with 18 photoemission values from three groups, mostly of simple oxides on GaN. A change of insulator within one group's values was 0.63 eV off, against 1.03 eV for predicting no change, but among the metal oxides alone it was hardly better than predicting no change. Barriers for electrons failed the same check (1.6 eV off, no better than no change), and oxynitrides, the interface's own dipole and the other properties are unchecked.", "properties": {"barrier for holes": {"bar": "missed, with an error in a change of 0.63 eV, where 0.5 was allowed and predicting no change gives 1.03", "least_change_taken_as_resolved": "0.65 eV"}}, "failed": {"barrier for electrons": "an error in a change of 1.63 eV, against a bar of 0.50 and 1.60 for predicting no change"}}, "known_limit": "Against 12 measured cases on GaN and SiC, ten of this method's conduction edges were within about 0.8 eV, as often high as low. MgO's was about 3 eV too low, and that of an oxide of Al and Ti 1.5 eV too high. So a change in the barrier for electrons between insulators was no better than predicting none.", "caveats": ["By our own rule, a cell is partly crystallised if its cations' strongest Bragg peak is over half a perfect crystal's. Glassy ones have 0.15 to 0.4 of it, and some lie between.", "The hybrid's gaps of these glasses can miss those of real films by about 2 eV either way. Silica's is 9.9 eV against a measured 8.9 (Afanas'ev and Stesmans, 2000), and MgO's barriers on GaN are 2.3 eV for holes and 0.1 for electrons, against a measured 1.2 and 2.8 (Supardan and colleagues, 2019)."], "quench_ps": 14.1, "partly_crystallised": false, "gap_ev": {"r2scan": 4.101, "hse06": 5.085, "dielectric_dependent_pbe0": 7.019, "dielectric_dependent_pbe0_with_vibrations": 6.668}, "cations": {"Al": {"anions_around": 4.261, "median_bond_angstrom": 1.807}, "B": {"anions_around": 2.8, "median_bond_angstrom": 1.36}}, "largest_force_left_ev_angstrom": 0.039, "structure_from_learned_potential": {"lattice_angstrom": [[11.469, 0.0, 0.0], [0.0, 11.469, 0.0], [0.0, 0.0, 11.469]], "sites_fractional": [["Al", 0.3003, 0.7369, 0.5975], ["Al", 0.9338, 0.9973, 0.5723], ["O", 0.2596, 0.8106, 0.9604], ["Al", 0.9236, 0.4907, 0.6985], ["N", 0.429, 0.2651, 0.7447], ["O", 0.6187, 0.2126, 0.1803], ["O", 0.8363, 0.7809, 0.3068], ["Al", 0.8592, 0.8618, 0.9264], ["Al", 0.6975, 0.4849, 0.7962], ["O", 0.4797, 0.5087, 0.1077], ["Al", 0.2938, 0.5901, 0.7968], ["O", 0.6136, 0.3481, 0.8302], ["Al", 0.2837, 0.3641, 0.3988], ["O", 0.9937, 0.2411, 0.8539], ["N", 0.0163, 0.8196, 0.9066], ["O", 0.2541, 0.9819, 0.3035], ["Al", 0.0418, 0.8996, 0.7691], ["Al", 0.2867, 0.9885, 0.1564], ["O", 0.4168, 0.9833, 0.8336], ["Al", 0.8971, 0.116, 0.8637], ["O", 0.9968, 0.5496, 0.5515], ["O", 0.1636, 0.4549, 0.4496], ["O", 0.9647, 0.9142, 0.1547], ["O", 0.4368, 0.7108, 0.9812], ["B", 0.3509, 0.7751, 0.03], ["Al", 0.9621, 0.8613, 0.303], ["O", 0.0218, 0.4215, 0.015], ["O", 0.2187, 0.3373, 0.8808], ["Al", 0.6557, 0.2976, 0.3056], ["O", 0.1738, 0.2466, 0.6524], ["O", 0.8555, 0.0917, 0.1762], ["Al", 0.4773, 0.7978, 0.2324], ["Al", 0.325, 0.2507, 0.5954], ["B", 0.5358, 0.3332, 0.7306], ["O", 0.7779, 0.9326, 0.5885], ["Al", 0.8322, 0.4819, 0.2567], ["O", 0.7241, 0.5983, 0.6927], ["O", 0.1644, 0.9783, 0.0715], ["Al", 0.304, 0.8732, 0.8274], ["Al", 0.761, 0.5563, 0.5322], ["O", 0.9124, 0.944, 0.4234], ["O", 0.8847, 0.0078, 0.9858], ["O", 0.5805, 0.0846, 0.6564], ["Al", 0.5532, 0.4099, 0.4897], ["O", 0.3554, 0.8207, 0.1398], ["Al", 0.1583, 0.4533, 0.9593], ["O", 0.793, 0.3314, 0.2373], ["Al", 0.1025, 0.8439, 0.0466], ["O", 0.8161, 0.4173, 0.6095], ["O", 0.662, 0.7681, 0.4183], ["N", 0.6152, 0.8138, 0.165], ["O", 0.0051, 0.8502, 0.6269], ["B", 0.1581, 0.7336, 0.355], ["Al", 0.8262, 0.2872, 0.523], ["O", 0.8445, 0.7096, 0.5466], ["Al", 0.0503, 0.5617, 0.1238], ["O", 0.3313, 0.3658, 0.2612], ["O", 0.9896, 0.496, 0.2515], ["O", 0.9776, 0.3055, 0.4656], ["Al", 0.3739, 0.3415, 0.8783], ["Al", 0.1112, 0.2998, 0.7756], ["Al", 0.0024, 0.462, 0.4168], ["O", 0.1618, 0.6726, 0.5914], ["Al", 0.2121, 0.0034, 0.6066], ["O", 0.9587, 0.026, 0.7544], ["Al", 0.3481, 0.4243, 0.1298], ["Al", 0.3162, 0.8813, 0.3908], ["O", 0.4048, 0.3534, 0.5005], ["O", 0.7575, 0.1256, 0.7957], ["O", 0.4024, 0.3116, 0.0297], ["O", 0.5069, 0.6527, 0.2935], ["O", 0.4609, 0.8507, 0.3733], ["O", 0.767, 0.7843, 0.0261], ["O", 0.6544, 0.5682, 0.9315], ["N", 0.8018, 0.2515, 0.9863], ["O", 0.4217, 0.677, 0.5434], ["O", 0.4006, 0.5007, 0.8794], ["O", 0.3239, 0.738, 0.753], ["O", 0.8434, 0.4418, 0.8305], ["O", 0.5606, 0.1505, 0.9511], ["B", 0.9042, 0.0084, 0.1105], ["Al", 0.0165, 0.7154, 0.5432], ["O", 0.6156, 0.5544, 0.4808], ["Al", 0.0129, 0.6608, 0.8915], ["Al", 0.4978, 0.0067, 0.9702], ["Al", 0.7263, 0.0623, 0.6539], ["O", 0.7912, 0.832, 0.7985], ["O", 0.682, 0.2922, 0.456], ["O", 0.1907, 0.9437, 0.7509], ["Al", 0.4509, 0.0948, 0.7237], ["Al", 0.0972, 0.2143, 0.5147], ["O", 0.5586, 0.4107, 0.3196], ["O", 0.0805, 0.0644, 0.5479], ["O", 0.0965, 0.7062, 0.1177], ["O", 0.2726, 0.8801, 0.5388], ["O", 0.2781, 0.4962, 0.6813], ["O", 0.8407, 0.1439, 0.5765], ["O", 0.3366, 0.0939, 0.62], ["O", 0.9415, 0.6388, 0.7549], ["O", 0.9182, 0.6075, 0.0094], ["Al", 0.8164, 0.7243, 0.7031], ["Al", 0.6812, 0.2179, 0.8906], ["O", 0.2673, 0.7327, 0.3437], ["O", 0.6152, 0.9129, 0.9722], ["Al", 0.9112, 0.351, 0.9347], ["N", 0.4161, 0.0539, 0.097], ["Al", 0.1517, 0.5149, 0.5996], ["O", 0.8402, 0.4979, 0.4068], ["Al", 0.767, 0.6276, 0.0359], ["Al", 0.5703, 0.5321, 0.2291], ["Al", 0.5285, 0.6966, 0.4446], ["Al", 0.5022, 0.5761, 0.9718], ["N", 0.0488, 0.7493, 0.3846], ["O", 0.5749, 0.4018, 0.6464], ["O", 0.2168, 0.494, 0.0914], ["O", 0.1544, 0.5861, 0.8795], ["O", 0.0602, 0.4295, 0.7171], ["Al", 0.7028, 0.7311, 0.2664], ["N", 0.7237, 0.579, 0.1874], ["Al", 0.7922, 0.8399, 0.4598], ["O", 0.2332, 0.2302, 0.4514], ["Al", 0.4882, 0.1908, 0.0887], ["Al", 0.776, 0.2137, 0.1341], ["B", 0.6573, 0.8427, 0.0561]]}, "structure_after_r2scan": {"lattice_angstrom": [[11.574, -0.071, 0.013], [-0.071, 11.049, 0.176], [0.013, 0.176, 11.733]], "sites_fractional": [["Al", 0.3019, 0.7388, 0.5943], ["Al", 0.9334, 0.9968, 0.572], ["O", 0.2623, 0.7979, 0.9583], ["Al", 0.9227, 0.4899, 0.6894], ["N", 0.4292, 0.2657, 0.7499], ["O", 0.6161, 0.2106, 0.1812], ["O", 0.8356, 0.781, 0.3111], ["Al", 0.8677, 0.8586, 0.9334], ["Al", 0.7052, 0.5015, 0.8054], ["O", 0.4798, 0.5098, 0.1074], ["Al", 0.2882, 0.5815, 0.7896], ["O", 0.6142, 0.3609, 0.8214], ["Al", 0.2823, 0.3646, 0.4013], ["O", 0.9929, 0.2491, 0.8681], ["N", 0.0216, 0.8152, 0.9045], ["O", 0.253, 0.9859, 0.2926], ["Al", 0.0435, 0.9009, 0.7685], ["Al", 0.2856, 0.9835, 0.1493], ["O", 0.415, 0.9804, 0.8364], ["Al", 0.9022, 0.1175, 0.8658], ["O", 0.9987, 0.5476, 0.5477], ["O", 0.1616, 0.4544, 0.4506], ["O", 0.9662, 0.9209, 0.1634], ["O", 0.4481, 0.7209, 0.9805], ["B", 0.3552, 0.7707, 0.0294], ["Al", 0.9579, 0.87, 0.3084], ["O", 0.0247, 0.4281, 0.0249], ["O", 0.2181, 0.3323, 0.8836], ["Al", 0.6557, 0.291, 0.3058], ["O", 0.173, 0.2368, 0.662], ["O", 0.85, 0.0956, 0.1706], ["Al", 0.4794, 0.8103, 0.2266], ["Al", 0.3244, 0.2592, 0.6047], ["B", 0.538, 0.3328, 0.7261], ["O", 0.7774, 0.9105, 0.6035], ["Al", 0.8334, 0.4862, 0.2594], ["O", 0.7205, 0.609, 0.6915], ["O", 0.1673, 0.9697, 0.0643], ["Al", 0.3047, 0.8665, 0.8254], ["Al", 0.7574, 0.5575, 0.5314], ["O", 0.9022, 0.952, 0.4273], ["O", 0.893, 0.0106, 0.9887], ["O", 0.5861, 0.0698, 0.6725], ["Al", 0.5527, 0.4037, 0.4832], ["O", 0.3524, 0.8082, 0.1389], ["Al", 0.16, 0.4499, 0.9611], ["O", 0.7903, 0.3326, 0.2391], ["Al", 0.114, 0.8286, 0.0351], ["O", 0.8141, 0.4173, 0.6048], ["O", 0.6575, 0.7787, 0.4144], ["N", 0.6191, 0.8331, 0.1667], ["O", 0.998, 0.8513, 0.6314], ["B", 0.1533, 0.7383, 0.3642], ["Al", 0.8208, 0.2822, 0.5248], ["O", 0.8443, 0.7061, 0.5403], ["Al", 0.0757, 0.5399, 0.1386], ["O", 0.3244, 0.3669, 0.2647], ["O", 0.9936, 0.4887, 0.2586], ["O", 0.9737, 0.302, 0.4731], ["Al", 0.3735, 0.3354, 0.8821], ["Al", 0.1102, 0.296, 0.7802], ["Al", 0.9986, 0.4617, 0.419], ["O", 0.1625, 0.6742, 0.5946], ["Al", 0.2157, 0.0079, 0.6052], ["O", 0.9647, 0.0331, 0.7582], ["Al", 0.3523, 0.4177, 0.1326], ["Al", 0.3143, 0.8868, 0.3859], ["O", 0.4018, 0.3583, 0.4993], ["O", 0.7623, 0.1301, 0.8046], ["O", 0.4012, 0.3066, 0.0329], ["O", 0.5119, 0.6577, 0.2892], ["O", 0.457, 0.8588, 0.3641], ["O", 0.7717, 0.7911, 0.0366], ["O", 0.6502, 0.5728, 0.9343], ["N", 0.7903, 0.2756, 0.9911], ["O", 0.4206, 0.6806, 0.5369], ["O", 0.3949, 0.5021, 0.8807], ["O", 0.3267, 0.7337, 0.7475], ["O", 0.8462, 0.4412, 0.8196], ["O", 0.5618, 0.1563, 0.951], ["B", 0.9055, 0.0117, 0.1123], ["Al", 0.0144, 0.7147, 0.5497], ["O", 0.614, 0.5547, 0.4785], ["Al", 0.0026, 0.6529, 0.8776], ["Al", 0.5, 0.0041, 0.9653], ["Al", 0.7306, 0.048, 0.6738], ["O", 0.799, 0.8337, 0.809], ["O", 0.6836, 0.2828, 0.4515], ["O", 0.1932, 0.9384, 0.7458], ["Al", 0.4535, 0.0932, 0.7249], ["Al", 0.0961, 0.2176, 0.5239], ["O", 0.5572, 0.4062, 0.319], ["O", 0.0796, 0.0609, 0.5494], ["O", 0.09, 0.6921, 0.1126], ["O", 0.2734, 0.886, 0.5319], ["O", 0.2756, 0.4843, 0.6778], ["O", 0.836, 0.1335, 0.5845], ["O", 0.3436, 0.0956, 0.6214], ["O", 0.9438, 0.6448, 0.7367], ["O", 0.8932, 0.6008, 0.9744], ["Al", 0.8139, 0.7482, 0.6913], ["Al", 0.6831, 0.2286, 0.8906], ["O", 0.261, 0.732, 0.3493], ["O", 0.6227, 0.9181, 0.9685], ["Al", 0.9087, 0.3676, 0.9403], ["N", 0.4203, 0.042, 0.0926], ["Al", 0.1498, 0.5109, 0.5976], ["O", 0.8393, 0.5012, 0.4056], ["Al", 0.7613, 0.6293, 0.035], ["Al", 0.5706, 0.5325, 0.2264], ["Al", 0.5265, 0.6994, 0.4384], ["Al", 0.4998, 0.577, 0.9694], ["N", 0.0472, 0.7613, 0.3941], ["O", 0.5786, 0.3761, 0.6295], ["O", 0.2224, 0.4875, 0.0902], ["O", 0.1499, 0.58, 0.8708], ["O", 0.0577, 0.4243, 0.7102], ["Al", 0.702, 0.7395, 0.265], ["N", 0.723, 0.583, 0.1871], ["Al", 0.7897, 0.838, 0.4584], ["O", 0.2316, 0.2287, 0.4628], ["Al", 0.4932, 0.1848, 0.0883], ["Al", 0.7704, 0.2212, 0.1326], ["B", 0.6635, 0.8537, 0.0584]]}, "run_times": ["r²SCAN and HSE06 on the channel's crystal in our DFT code (4 atoms): 11 s on 16 vCPUs (Intel Xeon).", "melt, quench and vibrations of the glass with PET-MAD, 6 runs (124 atoms): 2,719 to 2,850 s each on 4 vCPUs (AMD EPYC).", "r²SCAN relaxation of the glass in our DFT code, 6 runs (124 atoms): 124 to 385 s each on 16 vCPUs (AMD EPYC, Intel Xeon).", "levels of the glass in our DFT code, once with HSE06 and twice with dielectric-dependent PBE0, 6 runs (124 atoms): 213 to 291 s each on 16 vCPUs (Intel Xeon).", "melt and quench of the insulator on the channel with PET-MAD, 10 runs (310 atoms): 1,317 to 3,810 s each on 16 vCPUs (AMD EPYC, Intel Xeon).", "r²SCAN relaxation of the stack in our DFT code, 10 runs (400 atoms): 269 to 1,374 s each on 16 vCPUs (AMD EPYC, Intel Xeon)."]}